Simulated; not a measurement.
{"formula": "Li7AmO6", "space_group": "R3", "property": "electric field gradients and quadrupole couplings", "method": {"name": "r²SCAN", "program": "dft", "known_error": "In our tests on 74 crystals, none a known magnet or with a U, 83 quadrupole couplings lay typically 10% from the measured ones, but small ones can be far off, and in four salts with nearly degenerate d orbitals Fe's Mössbauer splittings were mostly 1.6 to 3 times too large."}, "notes": ["The gradients are for atoms at rest. Vzz is the tensor's principal value of largest size. A coupling is the size of eQVzz/h, for the isotope's tabulated quadrupole moment Q (Stone, IAEA, INDC(NDS)-0833, 2021). A site's number counts its element's sites in the structure's order.", "Spin–orbit coupling is left out, which can move the gradients at and beside Am. In our tests it moved some heavy elements' by next to nothing, and Bi's in Bi₂Se₃ by over half.", "The gradients are those of the magnetic state, whose order, uneven filling of the orbitals or slight distortion can give a site a gradient or an asymmetry that the structure's symmetry forbids. Where it makes a site's atoms differ, the largest is given. An NQR line leaves out the hyperfine field of that order, which would split it.", "The remaining notes are on the crystal's structure and ground state.", "Nearly all the compounds of Am from which the hull is built are copies of like elements' compounds, so a missing competing phase is likelier than usual.", "A partly filled 5f shell has several states in r²SCAN, and a calculation can end in one that is up to 0.1 eV per atom above the lowest, with another gap and another ranking of the magnetic orders. In our tests against measurement, r²SCAN bound trivalent americium too weakly, by about 0.8 eV for each Am atom, and tetravalent by 0.4. So it can make americium divalent where it really isn't.", "r²SCAN puts the filled 5f levels of americium too high and the empty ones too low, so the real gap may be much wider than r²SCAN's, as it was by 1.5 to 2 eV in our tests of three dioxides.", "r²SCAN can choose the wrong magnetic order, or give one to a crystal that really has none."], "caution": "The crystal's structure or ground state is in some doubt; see the notes after the results.", "values": {"sites": {"Li1": {"Vzz_1e21_V_per_m2": 0.088, "asymmetry": 0.0, "Vzz_axis": "along c", "isotope": "7Li", "quadrupole_coupling_size_MHz": 0.085, "highest_NQR_line_MHz": 0.042}, "Li2": {"Vzz_1e21_V_per_m2": -0.151, "asymmetry": 0.5, "Vzz_axis": "towards a neighbouring O", "isotope": "7Li", "quadrupole_coupling_size_MHz": 0.146, "highest_NQR_line_MHz": 0.076}, "Li3": {"Vzz_1e21_V_per_m2": -0.159, "asymmetry": 0.31, "Vzz_axis": "at 14° to its shortest bond (to O)", "isotope": "7Li", "quadrupole_coupling_size_MHz": 0.154, "highest_NQR_line_MHz": 0.078}, "Am": {"Vzz_1e21_V_per_m2": null}, "O1": {"Vzz_1e21_V_per_m2": 3.09, "asymmetry": 0.69, "isotope": "17O", "quadrupole_coupling_size_MHz": 1.91, "highest_NQR_line_MHz": 0.532}, "O2": {"Vzz_1e21_V_per_m2": 3.39, "asymmetry": 0.39, "isotope": "17O", "quadrupole_coupling_size_MHz": 2.1, "highest_NQR_line_MHz": 0.612}}}, "structure": {"cell": {"a": 5.613, "c": 15.301}, "sites": [["Li", "3a", 0, 0, 0], ["Li", "9b", 0.0048, 0.3865, 0.4699], ["Li", "9b", 0.012, 0.7258, 0.5665], ["Am", "3a", 0, 0, 0.3528], ["O", "9b", 0.0424, 0.6766, 0.1052], ["O", "9b", 0.0452, 0.3422, 0.934]], "relaxed_in": "r²SCAN", "starting_structure": "a guess, made by putting other elements into another crystal's structure, with its cell estimated from like compounds, by learned potentials and a fit to DFT's volumes"}, "ground_state": {"method": "r²SCAN", "program": "dft", "energy_above_hull_meV_per_atom": 24, "magnetic_order": "ferromagnetic"}, "notes_on_the_results": {"notes": ["In 10²¹ V/m², Vzz comes out as −28.3 (asymmetry 0.00) at Am. That isn't given as a value, since the f shell may be partly filled, and this calculation can't be relied on for which of its orbitals are filled.", "The remaining notes are on the crystal's structure and ground state.", "The ground state's moments on americium are the spins alone, without the orbital moments that spin–orbit coupling brings. The real moments on americium, and their order, may be quite different, or they may vanish."]}, "run_times": {"this_property": ["r²SCAN single point with electric field gradients (14 atoms, 400 k-points, spin-polarised): 29 s on 16 vCPUs (Intel Xeon)."]}}